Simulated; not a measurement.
{"formula": "AgGa3Cr8Se16", "space_group": "P-4m2", "property": "electric field gradients and quadrupole couplings", "method": {"name": "r²SCAN", "program": "dft", "known_error": "In our tests on 74 crystals, none a known magnet or with a U, 83 quadrupole couplings lay typically 10% from the measured ones, but small ones can be far off, and in four salts with nearly degenerate d orbitals Fe's Mössbauer splittings were mostly 1.6 to 3 times too large."}, "notes": ["The gradients are those of the magnetic state, whose order, uneven filling of the orbitals or slight distortion can give a site a gradient or an asymmetry that the structure's symmetry forbids. An NQR line leaves out the hyperfine field of that order, which would split it.", "The remaining notes are on the crystal's structure and ground state.", "Without a U, r²SCAN can turn an insulating sulfide or selenide with moments into a metal, as r²SCAN did GaV₄S₈ in our tests, though most such metals had no gap in HSE06 either.", "r²SCAN can give a metal moments that are too large, or that the real one lacks, and can choose the wrong order."], "caution": "Some of these results are doubtful; see the notes after them.", "values": {"sites": null}, "structure": {"cell": {"a": 7.536, "c": 10.635}, "sites": [["Ag", "1a", 0, 0, 0], ["Ga", "1c", 0.5, 0.5, 0.5], ["Ga", "2g", 0, 0.5, 0.2473], ["Cr", "4j", 0.2525, 0, 0.3762], ["Cr", "4k", 0.2453, 0.5, 0.8707], ["Se", "4j", 0.2303, 0, 0.6179], ["Se", "4j", 0.2776, 0, 0.1419], ["Se", "4k", 0.2331, 0.5, 0.6308], ["Se", "4k", 0.268, 0.5, 0.1137]], "relaxed_in": "r²SCAN", "starting_structure": "a guess, made by putting other elements into another crystal's structure, and relaxing or resizing it with learned potentials"}, "ground_state": {"method": "r²SCAN", "program": "dft", "energy_above_hull_meV_per_atom": 12, "magnetic_order": "ferromagnetic"}, "notes_on_the_results": {"notes": ["The gradients are for atoms at rest. Vzz is the tensor's principal value of largest size, in 10²¹ V/m², and η its asymmetry. C_Q is the size of eQVzz/h, for ⁶⁹Ga, which has spin 3/2 and Q = +171 mb (Stone, IAEA, INDC(NDS)-0833, 2021). A site's number counts its element's sites in the structure's order. None is given as a value, since a gradient at Ga didn't settle.", "The gradient at Ga1 didn't settle, since its Vzz of about +0.18 changes by 0.08 on a coarser mesh of k-points.", "At Ga2, Vzz = +0.85 at right angles to c and η = 0.82, so ⁶⁹Ga has C_Q = 3.50 MHz and its NQR line at 1.94 MHz.", "By Löwdin's projections, Ga2's p orbital along the axis of Vzz holds 0.54 electrons, and the two across it 0.55 each on average. These counts move charge from anions to cations, so they compare only between sites with like neighbours, and to about 0.03 electron. In our tests an imbalance of under 0.2 electron followed the gradient poorly.", "Vzz at other sites: Ag −0.37, Cr1 −0.69, Cr2 −1.11 (with η = 0.86, so of unsure sign), Se1 +18.4, Se2 +1.71, Se3 +18.2, Se4 +18.3.", "At another element's site that isn't called unsure, a coarser mesh of k-points may change the gradient by up to a quarter, or by 0.04 × 10²¹ V/m² where it is small."]}, "run_times": {"this_property": ["r²SCAN single point with electric field gradients, 2 runs (28 atoms, spin-polarised): 1.8 min (96 k-points) and 3.0 min (245 k-points) on 16 vCPUs (AMD EPYC).", "r²SCAN single point (28 atoms, 200 k-points, spin-polarised): 2.7 min on 16 vCPUs (AMD EPYC).", "Together these used 2.0 vCPU-hours."]}}